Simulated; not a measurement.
{"formula": "K2AgClF6", "space_group": "P-1", "property": "effective masses", "method": {"name": "r²SCAN without spin–orbit coupling or phonons, as the bare bands' conductivity masses, averaged over each edge's carriers at 300 K", "program": "The DFT code and BoltzTraP2 26.3.1"}, "notes": ["A carrier's mass is the harmonic mean over directions.", "The distance to the next band is the least at one k-point, among the states within 0.1 eV of the edge.", "Values are capped at 50 mₑ. A heavier mass is only rough, and the interpolation's noise can make it far too light.", "Coordinates of k are in the reciprocal axes of the conventional cell.", "The remaining notes are on the crystal's structure and ground state.", "r²SCAN puts Cu's and Ag's filled d levels too high, so such a compound's gap is typically 1 to 2 eV too narrow, and can close."], "caution": "Some of these results are doubtful; see the notes after them.", "structure": {"cell": {"a": 5.761, "b": 6.583, "c": 6.37, "alpha": 102.77, "beta": 107.9, "gamma": 113.26}, "sites": [["K", "2i", 0.4483, 0.2452, 0.6924], ["Ag", "1a", 0, 0, 0], ["Cl", "1g", 0, 0.5, 0.5], ["F", "2i", 0.0347, 0.8046, 0.6086], ["F", "2i", 0.2486, 0.3051, 0.0112], ["F", "2i", 0.3129, 0.0121, 0.2367]], "relaxed_in": "r²SCAN", "starting_structure": "a calculated one from the Alexandria database"}, "values": {"electron_mass_mₑ": 4.6, "electron_masses_by_direction_mₑ": {"at 4° from [110]": 2.4, "at 7° from [101]": 5.3, "at 8° from [1−1−1]": 17}, "electron_density_of_states_mass_mₑ": 4.7, "effective_density_of_conduction_states_at_300_K_per_cm3": 2.6e+20, "conduction_bottom_at": "zone-boundary point k = (−0.5, 0.5, 0.5)", "distance_to_the_next_conduction_band_eV": 2.87, "hole_mass_mₑ": 7.1, "hole_masses_by_direction_mₑ": {"at 8° from [011]": 2.7, "at 10° from [01−1]": 18, "normal to the bc plane": "over 50"}, "hole_density_of_states_mass_mₑ": 13, "effective_density_of_valence_states_at_300_K_per_cm3": 1.2e+21, "valence_top_at": "zone-boundary point k = (0.5, 0, −0.5)", "distance_to_the_next_valence_band_eV": 0.06}, "ground_state": {"method": "r²SCAN", "program": "dft", "energy_above_hull_meV_per_atom": 24, "magnetic_order": "none"}, "notes_on_the_results": {"notes": ["Holes, whose edge lies at the zone-boundary point k = (0.5, 0, −0.5): 2.72 mₑ at 8° from [011], 17.9 at 10° from [01−1] and 890 normal to the bc plane, with a harmonic mean of 7.07. Their density-of-states mass, with all bands and valleys, is 13.5 mₑ. At the edge's own wavevector, the next band lies 0.14 eV lower. Among the states within 0.1 eV of the edge, that vertical distance falls to about 0.06 eV.", "The gap of these bands, 1.18 eV, is well under HSE06's with spin–orbit coupling, 2.54, so their edges may be other states than the real ones, or have other shapes."], "on_the_method": {"known_error": "We have no test on bands as narrow as its electrons' and holes', whose masses depend strongly on the functional, and whose real carriers often hop as small polarons."}}, "run_times": {"this_property": ["r²SCAN single point with band energies, 4 runs (10 atoms, 4×4×4 k-mesh): from 5 s (bands at 128 k-points) to 13 s (bands at 320 k-points) on 16 vCPUs, summing to 33 s.", "BoltzTraP2, band interpolation and Boltzmann transport (10 atoms, 3 bands, 386 irreducible k-points): 3 s on 4 vCPUs (AMD EPYC).", "Together these used 9.0 vCPU-minutes."]}}